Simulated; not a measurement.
{"formula": "CaZn2Sb2", "space_group": "P-3m1", "property": "doping limits", "method": {"name": "r²SCAN+rVV10 supercells of the charged native defects, at one k-point, corrected for their size, and set against HSE06's band edges", "program": "VASP 6.6.1, with our DFT code for the band edges and the permittivity, and pydefect 0.10.1 for the correction", "known_error": "Where two crystals' limits differed by 0.75 eV or more, the one with the lower value had reached the higher measured carrier density in 26 of 26 p-type pairs, mostly against three oxides, and 36 of 47 n-type ones, and in wide gaps the limits can be too hopeful by 0.7 eV or more."}, "notes": ["A limit is the Fermi level at which the first of these native defects costs nothing, and says nothing of whether a dopant dissolves or is shallow.", "The remaining notes are on the crystal's structure and ground state.", "With spin–orbit coupling a gap in r²SCAN+rVV10 is usually too narrow, so it needn't be nearer the real one than the gap without."], "caution": "The crystal's structure or ground state is in some doubt; see the notes after the results.", "values": {"host_band_gap_eV": 0.5, "p_type_limit_above_valence_band_eV": -0.86, "n_type_limit_below_conduction_band_eV": 0.08, "growth_for_these_limits": "the best for each doping"}, "structure": {"cell": {"a": 4.42, "c": 7.413}, "sites": [["Ca", "1a", 0, 0, 0], ["Zn", "2d", "1/3", "2/3", 0.3684], ["Sb", "2d", "1/3", "2/3", 0.7422]], "relaxed_in": "r²SCAN+rVV10", "starting_structure": "a measured one from the Crystallography Open Database"}, "ground_state": {"method": "r²SCAN+rVV10", "program": "our DFT code", "energy_above_hull_meV_per_atom": 0, "magnetic_order": "none"}, "notes_on_the_results": {"notes": ["The limits are from vacancies of Ca, Zn and Sb; interstitial Ca, Zn and Sb; the antisites Sb on Ca, Sb on Zn, Ca on Sb and Zn on Sb. Net charges are in brackets, with any spin. With its electrons paired, each is taken at its usual charges, or, if it has none, at growing charges of both signs, up to one that is too great for it, and beyond 4 only as far as its ions' full charges lead. Unpaired electrons are tried where one of those states has a level for them. A listed state needn't be the defect's stable one anywhere in the gap, and at a high charge may include carriers that the host traps beside it. The supercell has 50 atoms, and its images lie 10.7 Å apart. There, at one mean-value k-point, away from Γ, VASP relaxed 69 defect structures with PBEsol, and then, with r²SCAN+rVV10, each defect's best at each charge that it held. A relaxation stops, often at its first step in the second functional, once it is predicted to gain under 4 meV more in the first or 8 meV in the second, and that gain is counted. One that runs out of steps may have up to 50 meV left. The size correction (after Kumagai and Oba) uses a static permittivity of 19 to 22 by axis, from our DFT code's perturbation theory with r²SCAN. That functional gives this crystal a direct gap of only 0.16 eV, so the permittivity is a rough one, from a coarse k-mesh that avoids the points of high symmetry.", "Aligned by the mean electrostatic potential, HSE06's valence-band top lies 0.13 eV below r²SCAN+rVV10's, and its conduction-band bottom 0.24 eV above r²SCAN+rVV10's, whose gap is 0.14 eV with the supercell's settings. Spin–orbit coupling is left out, and may narrow that gap by up to a few tenths of an eV. The chemical potentials are bounded by the crystal's competing phases, calculated in our DFT code with r²SCAN+rVV10 at 0 K. Any lower form of its own formula is ignored.", "p-type limit: −0.86 eV, counted from the valence-band top into the gap, and so inside the band. Only with the Fermi level there would interstitial Ca (2+) and interstitial Zn (2+) cost nothing. This is in the growth that favours p-type doping most, with chemical potentials, counted from the elements at 0 K, of −2.39 eV for Ca, −0.19 eV for Zn and 0.00 eV for Sb, in equilibrium with elemental Sb.", "In that growth, with the Fermi level at the valence-band top, the formation energies, in the order in which the donors would pin it, are 1.72 eV for interstitial Ca (2+), 1.72 eV for interstitial Zn (2+), 3.31 eV for interstitial Sb (3+), 1.21 eV for Sb on Ca (+), 1.80 eV for Sb on Zn (+), 5.46 eV for Ca on Sb (3+), 2.42 eV for the Sb vacancy (+), 2.60 eV for Zn on Sb (+), 3.02 eV for interstitial Sb (+) and 5.41 eV for Ca on Sb (+). Where a defect costs more at a greater charge, by these energies it never takes that charge with the Fermi level in the gap. For a lower form of Ca on Sb (+) there is only a rough estimate from PBEsol, by which it would pin the Fermi level later. Interstitial Ca (2+) has 6 Zn at 2.96 Å, 6 Sb at 3.12 Å and 2 Ca at 3.77 Å.", "n-type limit: 0.08 eV, counted from the conduction-band bottom into the gap. With the Fermi level there, the Ca vacancy (2−) and the Zn vacancy (2−) cost nothing. By HSE06's edges that is too near the edge to tell whether n-type doping is hindered. This is in the growth that favours n-type doping most, with chemical potentials, counted from the elements at 0 K, of −2.17 eV for Ca, −0.04 eV for Zn and −0.26 eV for Sb, in equilibrium with solid Ca₄Zn₅₁ from the Materials Project.", "In that growth, with the Fermi level at the conduction-band bottom, the formation energies, in the order in which the acceptors would pin it, are −0.16 eV for the Ca vacancy (2−), −0.16 eV for the Zn vacancy (2−), 1.40 eV for Zn on Sb (3−), 1.52 eV for the Sb vacancy (3−), 1.33 eV for Zn on Sb (2−, spin 1/2), 1.56 eV for the Sb vacancy (2−, spin 1/2), 1.39 eV for Zn on Sb (−), 4.65 eV for interstitial Sb (3−), 2.17 eV for the Sb vacancy (−), 2.56 eV for interstitial Sb (−) and 4.85 eV for Ca on Sb (−). Where a defect costs more at a greater charge, by these energies it never takes that charge with the Fermi level in the gap. Around the Ca vacancy (2−), its 6 nearest Sb (at first 3.19 Å away) move about 0.1 Å inwards, and its 6 nearest Zn (at first 3.74 Å away) move about 0.05 Å inwards.", "The Sb vacancy (3+), the Sb vacancy (2+), Sb on Ca (3+), Sb on Ca (2+), Sb on Zn (3+), Sb on Zn (2+), Ca on Sb (5+), Ca on Sb (2+), Ca on Sb (4+), Zn on Sb (3+) and Zn on Sb (2+) are left out, since each doesn't hold that charge here, and takes electrons from the valence band or from distant atoms. Interstitial Sb (2−), Sb on Ca (−), Ca on Sb (3−) and Ca on Sb (2−) are left out, since each doesn't hold that charge here, and gives electrons to the conduction band or to distant atoms. Whether a defect holds a charge was tested only in PBEsol or r²SCAN, so a state that is left out might be held with the Fermi level between r²SCAN's band edge and HSE06's. Both limits lie beyond r²SCAN's own band edges, so such a state could pin the Fermi level sooner. A hole or an electron in a wide orbital that is made of a band's own states is taken to move with that band's edge from r²SCAN to HSE06. The formation energies above include that change, which is 0.27 eV for Ca on Sb (3+), 0.27 eV for Zn on Sb (+) and 0.47 eV for interstitial Sb (3−). Far inside a band, a charge state that wasn't calculated can form first. So may one that the defect doesn't hold at the band's edge. Such a limit can therefore be too hopeful, by up to about 1 eV.", "The remaining notes are on the crystal's structure and ground state.", "In r²SCAN+rVV10, a gap as narrow as this crystal's is often half the real one, or less."]}, "run_times": {"this_property": ["Our DFT code, r²SCAN single point, 2 runs (5 atoms): 6 s (75 k-points) and 7 s (375 k-points) on 4 vCPUs (AMD EPYC).", "Our DFT code, r²SCAN single point with band energies, 3 runs (5 atoms, 240 k-points): from 7 s (bands at 3 k-points) to 18 s (bands at 139 k-points) on 4 vCPUs, summing to 33 s.", "Our DFT code, HSE06 single point (5 atoms, 144 k-points): 20 s on 16 vCPUs (AMD EPYC).", "Our DFT code, HSE06 single point with band energies (5 atoms, 144 k-points, bands at 4 k-points): 43 s on 16 vCPUs (AMD EPYC).", "Our DFT code, r²SCAN single point with band energies (5 atoms, 196 k-points, bands at 4 k-points): 7 s on 4 vCPUs (AMD EPYC).", "Our DFT code, r²SCAN DFPT permittivity and Born charges with their ground state (5 atoms, 75 k-points): 2.3 min on 4 vCPUs (AMD EPYC).", "Our DFT code, r²SCAN DFPT Γ-point phonons with their ground state (5 atoms, 75 k-points): 4.5 min on 4 vCPUs (AMD EPYC).", "pydefect, finite-size charge corrections, 93 runs: 1 to 4 s each on 4 vCPUs, summing to 3.4 min.", "Its runs, timed or not, include those on the perfect crystal, and any on an element, but not those behind its hull of competing phases."]}}